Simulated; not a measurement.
{"formula": "Ba2ZrVS6", "space_group": "Fm-3m", "property": "optical response and colour of a metal", "method": {"name": "r²SCAN", "program": "dft", "known_error": "In our tests on 21 metals, its reflectance near 633 nm missed the measured one by 4 percentage points in the median, but by 19 to 28 in copper, TiN and AuAl₂, and in an earlier test by 38 in VN."}, "notes": ["The spectrum is that of independent particles, without local fields or spin–orbit coupling. The free electrons' damping isn't calculated, but taken as 0.1 eV. The transitions between bands are smeared by 0.1 eV, and their lifetimes, which would smooth peaks and dips, are left out.", "A reflectance is a flat surface's at normal incidence, and the colour is that of its mirror reflection in daylight. They and ε are means over polarisations. The film is free-standing and has that mean ε, and the sunlight is AM1.5G. The sphere is far smaller than the wavelength, and a value for a range is a mean over photon energy.", "These are the figures of the magnetic order that is given, and can change much with that order. The plasma energy and colour can be far off if the moments are false. Its magnetic order, with its orbitals, has less symmetry than the structure, and so adds to any difference between polarisations. Domains, or warmth, would average that part out.", "The remaining notes are on the crystal's structure and ground state.", "Without a U, r²SCAN can turn an insulating sulfide or selenide with moments into a metal, as r²SCAN did GaV₄S₈ in our tests, though most such metals had no gap in HSE06 either.", "r²SCAN can give a metal moments that are too large, or that the real one lacks, and can choose the wrong order."], "caution": "Some of these results are doubtful; see the notes after them.", "values": {"unscreened_plasma_energy_of_free_electrons_eV": null, "lowest_plasmon_eV": null, "interband_onset_eV": null, "reflectance_percent": {"450 nm": 33, "550 nm": 31, "633 nm": 29, "650 nm": 29}, "permittivity_at_633_nm": {"ε1": 7.9, "ε2": 6.0}, "interband_ε2": {"0.5 eV": 21, "0.75 eV": 3.4, "1 eV": 5.2, "1.25 eV": 7.4, "1.5 eV": 6.8, "2 eV": 5.9, "3 eV": 8.7, "5 eV": 4.9}, "colour_CIELAB": {"L*": 62, "a*": -1, "b*": -3, "C*": 3}, "sunlight_absorbed_by_an_opaque_piece_percent": 69, "daylight_through_a_10_nm_film_percent": 50, "width_of_hyperbolic_range_eV": null, "absorption_of_a_small_sphere_in_water_um2_per_um3": {"400 to 700 nm": 11, "700 to 1350 nm": 5.3}, "mean_interband_ε2_from_800_to_2500_nm": 6.7}, "structure": {"cell": {"a": 9.768}, "sites": [["Ba", "8c", 0.25, 0.25, 0.25], ["Zr", "4a", 0, 0, 0], ["V", "4b", 0.5, 0.5, 0.5], ["S", "24e", 0.2573, 0, 0]], "relaxed_in": "r²SCAN", "starting_structure": "a calculated one from the Alexandria database"}, "ground_state": {"method": "r²SCAN", "program": "dft", "energy_above_hull_meV_per_atom": 93, "magnetic_order": "ferromagnetic"}, "notes_on_the_results": {"notes": ["In this method it is a semimetal, whose few free carriers depend on how the Fermi level is smeared. Their plasma energy comes out about 1.1 eV, which is too rough to count as a value, and the plasmon gets none either.", "Up to 8 eV, the mean ε₂ of the transitions between bands has local peaks of 7.3 at 1.3 eV, 10 at 3.3 eV and 7.5 at 5.6 eV. It is already over 1 at 0.3 eV, the lowest energy that is looked at, so no onset is given.", "Between 0.5 and 5 eV, a small sphere of it in water absorbs with its most prominent peak at 3.98 eV, where its cross-section for each volume is 53 μm² per μm³ and ε is 0.35 + 5.0i for the polarisation that absorbs most. The sphere's plasmon needs ε₁ near −3.5 and a small ε₂.", "From 0.64 eV to 0.69 eV, ε₁ is negative for one polarisation and positive for another. But to count as hyperbolic it has to be larger in size than ε₂ in both, and no such range is 0.05 eV wide. Within that stretch it comes nearest at 0.67 eV, where ε is −1.7 + 5.4i at 55° from b and 1.8 + 4.5i at 35° from c.", "The order of its spins splits polarisations that the structure makes alike, so its contrast between polarisations and any hyperbolic range may owe something to that order, and aren't given as values.", "The remaining notes are on the crystal's structure and ground state.", "A distortion to a lower symmetry shifts atoms by up to 0.01 Å, which is averaged out in the structure that is given."]}, "run_times": {"this_property": ["r²SCAN single point with independent-particle optics (10 atoms, 7×7×7 k-mesh, 129 bands, k·p interpolation between the k-points, spin-polarised): 1.8 min on 16 vCPUs (AMD EPYC)."]}}